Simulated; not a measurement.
{"formula": "CuInTe2", "space_group": "I-42d", "property": "point defect", "of": {"defect": "Tm on In's site"}, "method": {"name": "r²SCAN+rVV10 supercell at one k-point, searched from several starting structures in PBEsol, corrected for its size, and set against HSE06's band edges, with the 4f electrons of Tm held in the core, as many as Tm³⁺ has", "program": "VASP 6.6.1, with our DFT code for the band edges and the permittivity, and pydefect 0.10.1 for the correction", "known_error": "This sort of defect wasn't checked systematically, but donors' levels deeper than 0.1 eV were 0.4 eV from measured ones on average, and anion vacancies' 0.6 eV; any level at which the 4f shell of Tm gains or loses an electron is missing, and so is any charge that needs one; formation energies were 0.5 eV off for Schottky and Frenkel pairs, nearly all in halides, and a like calculation of neutral oxygen vacancies was 0.8 eV off."}, "notes": ["Charges from +2 to −2 were calculated, in a supercell of 48 atoms whose images lie 11.6 Å apart. There, at one mean-value k-point, away from Γ, VASP relaxed twelve defect structures with PBEsol, and then, with r²SCAN+rVV10, the best at each charge that the defect held. A relaxation stops, often at its first step in the second functional, once it is predicted to gain under 4 meV more in the first or 8 meV in the second, and that gain is counted. One that runs out of steps may have up to 50 meV left. The size correction (after Kumagai and Oba) uses a static permittivity of 12.0 to 12.4 by axis, from our DFT code's perturbation theory with r²SCAN. That functional gives this crystal a direct gap of only 0.48 eV, so the permittivity is a rough one, from a coarse k-mesh that avoids the points of high symmetry.", "The 4f electrons of Tm are held in the core, so any band edge, level or trapping that they would bring is left out.", "An electron that might trap itself beside it wasn't sought. Only the nearest neighbours are listed, so longer bonds may be left out.", "The remaining notes are on the crystal's structure and ground state.", "The ground state's two gaps alone don't show whether spin–orbit coupling has inverted the bands.", "r²SCAN+rVV10 puts Cu's and Ag's filled d levels too high, so such a compound's gap is typically 0.6 to 1.1 eV too narrow, and can close.", "With spin–orbit coupling a gap in r²SCAN+rVV10 is usually too narrow, unless the bands are inverted, so it needn't be nearer the real one than the gap without."], "values": {"host_band_gap_eV": 1.02, "stable_charges": [0], "transition_levels": [], "formation_energy_with_fermi_level_at_valence_band_top_eV": {"0": 1.18}, "formation_energy_with_fermi_level_in_mid_gap_eV": 1.18, "growth_for_these_energies": {"favours_the_defect": "most", "chemical_potentials_from_elements_at_0_K_eV": {"Tm": -3.79, "In": -0.94}, "in_equilibrium_with": ["elemental Cu", "solid Cu₇Te₄ from OQMD", "solid Tm₂Te₃ from the Materials Project"]}}, "structure": {"cell": {"a": 6.197, "c": 12.416}, "sites": [["Cu", "4a", 0, 0, 0], ["In", "4b", 0, 0, 0.5], ["Te", "8d", 0.2157, 0.25, 0.125]], "relaxed_in": "r²SCAN+rVV10", "starting_structure": "a measured one from the Crystallography Open Database"}, "ground_state": {"method": "r²SCAN+rVV10", "program": "our DFT code", "energy_above_hull_meV_per_atom": 0, "magnetic_order": "none"}, "notes_on_the_results": {"notes": ["Aligned by the mean electrostatic potential, HSE06's valence-band top lies 0.39 eV below r²SCAN+rVV10's, and its conduction-band bottom 0.16 eV above r²SCAN+rVV10's, whose gap is 0.47 eV with the supercell's settings. These values leave out spin–orbit coupling, which narrows the ground state's gap by 0.18 eV. Unless it is said below, a deep level stays put while those edges move, so its depth changes by that edge's shift.", "The defect is neutral at every Fermi level, with no level in the gap.", "At a charge of 0, it has 4 Te at 2.91 Å, where In had 4 Te at 2.81 Å."]}, "run_times": {"this_property": ["Our DFT code, r²SCAN single point, 2 runs (8 atoms): 7 s (36 k-points) and 10 s (144 k-points) on 4 vCPUs (AMD EPYC).", "Our DFT code, r²SCAN single point with band energies, 3 runs (8 atoms): from 9 s (75 k-points, bands at 4 k-points) to 18 s (5×5×5 k-mesh, bands at 61 k-points) on 4 vCPUs (AMD EPYC), summing to 38 s.", "Our DFT code, HSE06 single point with band energies (8 atoms, 75 k-points, bands at 1 k-point): 62 s on 16 vCPUs (AMD EPYC).", "Our DFT code, r²SCAN DFPT permittivity and Born charges with their ground state (8 atoms, 32 k-points): 6.4 min on 4 vCPUs (AMD EPYC).", "Our DFT code, r²SCAN DFPT Γ-point phonons with their ground state (8 atoms, 32 k-points): 18 min on 4 vCPUs (AMD EPYC).", "pydefect, finite-size charge corrections, 11 runs: 2 s each on 4 vCPUs (AMD EPYC), summing to 22 s.", "Its runs, timed or not, include those on the perfect crystal, and any on an element, but not those behind its hull of competing phases."]}}